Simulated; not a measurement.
{"formula": "CuC3N7H4", "space_group": "P-1", "property": "band gap and magnetic moments under pressure", "method": {"name": "r²SCAN+rVV10, from cells of slightly less and more volume with the shape and atoms relaxed, at 0 K", "program": "dft", "known_error": "In our tests of r²SCAN on nine mostly stiff crystals without moments, the gap's dE/d ln V was on average 1.0 eV from the measured one and its dE/dP 7 meV per GPa, though a soft crystal's error per GPa can be many times that, and those tests say nothing of a magnet's slopes."}, "notes": ["Its molecules, chains or layers are only weakly bound to one another, so the modulus, and any slope per GPa, is rough.", "The remaining notes are on the crystal's structure and ground state.", "r²SCAN makes azides too stable beside N₂. So an azide can seem stable though the real one would release energy by giving off N₂.", "Without a U, the gap in r²SCAN+rVV10 of a compound with moments on an open d shell can be several times too narrow.", "r²SCAN+rVV10 can choose the wrong magnetic order, or give one to a crystal that really has none."], "caution": "Some of these results are doubtful; see the notes after them.", "values": {"gap_slope_with_pressure_meV_per_GPa": -2.1, "gap_slope_with_log_volume_eV": 0.04, "least_direct_gap_slope_with_log_volume_eV": -0.21, "log_moment_slope_with_log_volume": 0.07, "hydrostatic_bulk_modulus_GPa": 16.6}, "structure": {"cell": {"a": 5.827, "b": 7.331, "c": 8.169, "alpha": 75.57, "beta": 74.93, "gamma": 82.43}, "sites": [["Cu", "2i", 0.2279, 0.4698, 0.0796], ["C", "2i", 0.1117, 0.4134, 0.6244], ["C", "2i", 0.2019, 0.3875, 0.4557], ["C", "2i", 0.4213, 0.2654, 0.4072], ["N", "2i", 0.0002, 0.312, 0.0514], ["N", "2i", 0.0552, 0.8399, 0.8574], ["N", "2i", 0.0852, 0.4767, 0.3328], ["N", "2i", 0.1142, 0.984, 0.7739], ["N", "2i", 0.4071, 0.9014, 0.1969], ["N", "2i", 0.4399, 0.7786, 0.1285], ["N", "2i", 0.4732, 0.6484, 0.0569], ["H", "2i", 0.1965, 0.3405, 0.7283], ["H", "2i", 0.3861, 0.1592, 0.3455], ["H", "2i", 0.489, 0.194, 0.5208], ["H", "2i", 0.4415, 0.6497, 0.6881]], "relaxed_in": "r²SCAN+rVV10", "starting_structure": "a measured one from the Crystallography Open Database"}, "ground_state": {"method": "r²SCAN+rVV10", "program": "dft", "energy_above_hull_meV_per_atom": 400, "band_gap_eV": 0.92, "magnetic_order": "antiferromagnetic"}, "notes_on_the_results": {"notes": ["With 2% less and more volume (steps of 0.02 in ln V), and the shape and atoms relaxed, in the same magnetic order, the pressure changes by +0.34 and −0.32 GPa, which is a bulk modulus of 16.6 GPa. Each 1% of volume changes a by 0.24%, b by 0.59% and c by 0.37%, and the angles too.", "The r²SCAN+rVV10 gap changes by +1 meV when squeezed and by +3 meV when stretched, so dE/d ln V is 0.04 eV and dE/dP is −2.1 meV per GPa. The two sides differ, so that slope is rough.", "The least direct gap changes by +4 meV when squeezed and by −5 meV when stretched, so its dE/d ln V is −0.21 eV and its dE/dP is 12.9 meV per GPa.", "The integral of the spin density's size, which is 0.07 μB per atom, changes by −0.09% when squeezed and by +0.19% when stretched, so d ln m/d ln V is 0.07.", "A slope of under 1 eV in the volume is within the method's error, so even its sign is unsure.", "The remaining notes are on the crystal's structure and ground state.", "Its volume ends 5% smaller than in the measured structure from which it began. The calculation leaves out thermal and zero-point expansion."]}, "run_times": {"this_property": ["r²SCAN+rVV10 relaxation in a fixed cell, 11 runs (60 atoms, 64 k-points, spin-polarised): from 79 s (1 step) to 5.8 min (11 steps) on 16 vCPUs (AMD EPYC), summing to 35 min.", "r²SCAN+rVV10 single point with band energies, 3 runs (60 atoms, 64 k-points, bands at 64 k-points, spin-polarised): 74 to 85 s each on 16 vCPUs (AMD EPYC), summing to 3.9 min.", "Together these used 10 vCPU-hours."]}}